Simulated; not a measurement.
{"formula": "KLuW2O8", "space_group": "C2/c", "property": "sound speeds, the Debye temperature, and rough estimates of the thermal conductivity", "method": {"name": "Christoffel's equation for sound, starting from the crystal as relaxed in optB86b-vdW", "program": "VASP 6.6.1", "run_in": "optB86b-vdW", "by_quantity": ["Debye temperature, longitudinal speed of sound, transverse speed of sound: optB86b-vdW, from the elastic constants"], "in_general": "The elastic constants, from strained cells in the ground state's own method, give the speeds and the Debye temperature. Cahill's model gives the conductivity of a glass, and Slack's formula a rough one for the crystal, with no scattering calculated and the anharmonicity guessed from Poisson's ratio. In our test on 51 measured crystals, with r²SCAN's elastic constants, Slack's was typically off by a factor of 2.6, either way. The ground state's own program gives the stresses. Our own scripts fit the elastic constants to them, and apply the published formulas."}, "structure": {"cell": {"a": 10.632, "b": 10.261, "c": 7.488, "beta": 130.71}, "sites": [["K", "4e", 0, 0.2013, 0.25], ["Lu", "4e", 0, 0.7726, 0.25], ["W", "8f", 0.1979, 0.5004, 0.2347], ["O", "8f", 0.0222, 0.3899, 0.968], ["O", "8f", 0.1239, 0.0841, 0.6874], ["O", "8f", 0.1921, 0.4238, 0.4462], ["O", "8f", 0.2214, 0.1593, 0.1212]], "relaxed_in": "optB86b-vdW", "starting_structure": "a measured one from the Crystallography Open Database"}, "values": {"longitudinal_sound_speed_of_a_polycrystal_in_km/s": 4.55, "shear_sound_speed_of_a_polycrystal_in_km/s": 2.31, "Debye_mean_of_the_sound_speeds_in_km/s": 2.53, "highest_sound_speed_in_any_direction_in_km/s": 5.19, "lowest_sound_speed_in_any_direction_in_km/s": 1.37, "acoustic_impedance_of_a_polycrystal_in_MRayl": 34.6, "Debye_temperature_from_the_elastic_constants_in_K": 322, "least_lattice_thermal_conductivity_at_300_K_by_Cahill's_model_in_W/(m_K)": 0.85, "lattice_thermal_conductivity_at_300_K_by_Slack's_formula_in_W/(m_K)": 1.5}, "notes_on_the_results": {"notes": ["Sound, from the elastic constants by VASP's optB86b-vdW: in a polycrystal 4.55 km/s lengthwise and 2.31 in shear, from a bulk modulus of 103 GPa, a shear modulus of 40.6 GPa and a density of 7.61 g/cm³. Its acoustic impedance is 34.6 MRayl.", "The three waves' speeds in km/s are 4.21, 2.86 and 1.73 along a; 4.82, 3.05 and 1.37 along b; 4.84, 2.93 and 2.42 along c. Over all directions they range from 1.37 to 5.19.", "Debye temperature: 322 K, from a mean speed of 2.53 km/s, which is over the single crystal's directions and weights the slowest waves most.", "Cahill's model gives 0.85 W/(m K) at 300 K for the conductivity that its lattice would have as a glass, which is roughly the least that it could have.", "Slack's formula gives 1.5 W/(m K) at 300 K, for 24 atoms in the primitive cell and a Grüneisen parameter of 1.95, which is only guessed from Poisson's ratio, 0.33. No scattering of phonons was calculated."]}, "run_times": {"this_calculation": ["The learned potential PET-OMat, finite-difference Hessian to precondition DFT's relaxation, 9 runs (24 atoms): 11 to 16 s each on 4 vCPUs (AMD EPYC), summing to 2.0 min.", "VASP, optB86b-vdW relaxation in a fixed cell for the elastic constants, 9 runs (24 atoms, 60 k-points): from 7.0 min (2 steps) to 19 min (5 steps) on 32 vCPUs, summing to 1.8 h.", "Together these used 59 vCPU-hours."]}}